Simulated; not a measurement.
{"series": "Ions by the loss of X from Ni(MeCp)X, in the gas", "what_changes": "the ligand X", "about": "These values are gathered from the members' own records, and the series may have further members that aren't given here. A pair of members is compared in the methods that have both. The methods disagree on it if two put it in opposite orders, each by more than any stated margin, and it's otherwise too close to tell if one is within that margin. Signs are counted likewise. A percentage is null where the mean size is within the margin. Agreement between methods doesn't show that they're right.", "quantities": [{"quantity": "the threshold at 0 K of dissociative attachment, with the electron on what is lost, in eV", "methods_and_checks": ["A threshold is the least energy that an electron has to bring for the parts at rest, with no barrier or resonance calculated, and a negative one means that the step gives out energy. Single points in PySCF, in a triple-zeta basis with diffuse functions (quadruple zeta for CCSD(T)), on ωB97X-D3(BJ) structures, with a shared spin–orbit shift and, unless the value is vertical, zero-point energy. A member may never have been made. Each ion has the lowest form that any start reached. Other isomers weren't searched for, and may lie lower. Thresholds of attachment aren't checked against measurements."], "members": [{"member": "e⁻ + Ni(MeCp)2 → Ni(MeCp) + MeCp⁻ (X = MeCp, methylcyclopentadienyl)", "ωB97M-V": 1.81, "PBE0-D3(BJ)": 1.95, "r²SCAN-D4": 2.29, "B2GP-PLYP-D3(BJ)": 1.4}, {"member": "e⁻ + Ni(MeCp)(allyl) → Ni(MeCp) + allyl⁻ (X = allyl, allyl)", "ωB97M-V": 2.42, "PBE0-D3(BJ)": 2.57, "r²SCAN-D4": 3.24, "B2GP-PLYP-D3(BJ)": 3.0}, {"member": "e⁻ + Ni(MeCp)H → Ni(MeCp) + H⁻ (X = H)", "ωB97M-V": 2.06, "PBE0-D3(BJ)": 2.29, "r²SCAN-D4": 2.53, "B2GP-PLYP-D3(BJ)": 1.75, "CCSD(T)": 2.1}, {"member": "e⁻ + Ni(MeCp)F → Ni(MeCp) + F⁻ (X = F)", "ωB97M-V": 1.85, "PBE0-D3(BJ)": 2.01, "r²SCAN-D4": 2.31, "B2GP-PLYP-D3(BJ)": 1.33, "CCSD(T)": 1.95}, {"member": "e⁻ + Ni(MeCp)(OH) → Ni(MeCp) + OH⁻ (X = OH, hydroxo)", "ωB97M-V": 2.32, "PBE0-D3(BJ)": 2.52, "r²SCAN-D4": 2.8, "B2GP-PLYP-D3(BJ)": 1.84, "CCSD(T)": 2.39}], "agreement": {"margin": 0.05, "all methods": {"on_each_member's_sign": {"agree": 5, "disagree": 0}, "on_each_pair's_order": {"agree": 8, "disagree": 1, "too_close_to_tell": 1}}, "PBE0-D3(BJ) against ωB97M-V": {"on_each_member's_sign": {"agree": 5, "disagree": 0}, "on_each_pair's_order": {"agree": 8, "disagree": 0, "too_close_to_tell": 2}, "mean_difference": 0.176, "mean_absolute_difference_as_percent_of_the_mean_size": 8.4, "mean_absolute_difference_in_changes_between_members_as_percent_of_their_mean_size": 13.6}, "r²SCAN-D4 against ωB97M-V": {"on_each_member's_sign": {"agree": 5, "disagree": 0}, "on_each_pair's_order": {"agree": 9, "disagree": 0, "too_close_to_tell": 1}, "mean_difference": 0.542, "mean_absolute_difference_as_percent_of_the_mean_size": 25.9, "mean_absolute_difference_in_changes_between_members_as_percent_of_their_mean_size": 43.2}, "B2GP-PLYP-D3(BJ) against ωB97M-V": {"on_each_member's_sign": {"agree": 5, "disagree": 0}, "on_each_pair's_order": {"agree": 9, "disagree": 0, "too_close_to_tell": 1}, "mean_difference": -0.228, "mean_absolute_difference_as_percent_of_the_mean_size": 22.0, "mean_absolute_difference_in_changes_between_members_as_percent_of_their_mean_size": 140.2}, "CCSD(T) against ωB97M-V": {"on_each_member's_sign": {"agree": 3, "disagree": 0}, "on_each_pair's_order": {"agree": 3, "disagree": 0}, "mean_difference": 0.07, "mean_absolute_difference_as_percent_of_the_mean_size": 3.4, "mean_absolute_difference_in_changes_between_members_as_percent_of_their_mean_size": 12.8}}}, {"quantity": "the threshold at 0 K of dissociative ionisation, in eV", "methods_and_checks": ["A threshold is the least energy that an electron has to bring for the parts at rest, with no barrier or resonance calculated, and a negative one means that the step gives out energy. Single points in PySCF, in a triple-zeta basis with diffuse functions (quadruple zeta for CCSD(T)), on ωB97X-D3(BJ) structures, with a shared spin–orbit shift and, unless the value is vertical, zero-point energy. A member may never have been made. Each ion has the lowest form that any start reached. Other isomers weren't searched for, and may lie lower. The check that follows covers only the members that are marked as within it. On 16 measured thresholds of dissociative ionisation (of halomethanes, three hydrides and three carbonyls), ωB97M-V is off by a mean of 0.25 eV (2.1%), which passes the limit of 3% that was set beforehand, as do its trends."], "members": [{"member": "e⁻ + Ni(MeCp)2 → Ni(MeCp)⁺ + MeCp + 2 e⁻ (X = MeCp, methylcyclopentadienyl)", "note": "The methods disagree on the spin of Ni(MeCp)⁺: the singlet is lower in B2GP-PLYP-D3(BJ), by up to 0.11 eV. The relaxed Ni(MeCp)⁺ is taken as the triplet in every method. ", "ωB97M-V": 10.12, "PBE0-D3(BJ)": 10.03, "r²SCAN-D4": 10.16, "B2GP-PLYP-D3(BJ)": 10.25}, {"member": "e⁻ + Ni(MeCp)(allyl) → Ni(MeCp)⁺ + allyl + 2 e⁻ (X = allyl, allyl)", "note": "The methods disagree on the spin of Ni(MeCp)⁺: the singlet is lower in B2GP-PLYP-D3(BJ), by up to 0.11 eV. The relaxed Ni(MeCp)⁺ is taken as the triplet in every method. The double hybrid lies 0.72 eV outside the other functionals' range for this value. Either side may be wrong, as where one determinant describes a species badly. Its own record has more doubts.", "ωB97M-V": 9.61, "PBE0-D3(BJ)": 9.51, "r²SCAN-D4": 9.94, "B2GP-PLYP-D3(BJ)": 10.66}, {"member": "e⁻ + Ni(MeCp)H → Ni(MeCp)⁺ + H + 2 e⁻ (X = H)", "note": "The methods disagree on the spin of Ni(MeCp)⁺: the singlet is lower in B2GP-PLYP-D3(BJ), by up to 0.11 eV. The relaxed Ni(MeCp)⁺ is taken as the triplet in every method. ", "ωB97M-V": 9.53, "PBE0-D3(BJ)": 9.41, "r²SCAN-D4": 9.57, "B2GP-PLYP-D3(BJ)": 9.45, "CCSD(T)": 9.55}, {"member": "e⁻ + Ni(MeCp)F → Ni(MeCp)⁺ + F + 2 e⁻ (X = F)", "note": "The methods disagree on the spin of Ni(MeCp)⁺: the singlet is lower in B2GP-PLYP-D3(BJ), by up to 0.11 eV. The relaxed Ni(MeCp)⁺ is taken as the triplet in every method. ", "ωB97M-V": 11.89, "PBE0-D3(BJ)": 11.77, "r²SCAN-D4": 11.97, "B2GP-PLYP-D3(BJ)": 11.88, "CCSD(T)": 12.02}, {"member": "e⁻ + Ni(MeCp)(OH) → Ni(MeCp)⁺ + OH + 2 e⁻ (X = OH, hydroxo)", "note": "The methods disagree on the spin of Ni(MeCp)⁺: the singlet is lower in B2GP-PLYP-D3(BJ), by up to 0.11 eV. The relaxed Ni(MeCp)⁺ is taken as the triplet in every method. ", "ωB97M-V": 10.74, "PBE0-D3(BJ)": 10.64, "r²SCAN-D4": 10.78, "B2GP-PLYP-D3(BJ)": 10.77, "CCSD(T)": 10.9}], "agreement": {"margin": 0.05, "all methods": {"on_each_member's_sign": {"agree": 5, "disagree": 0}, "on_each_pair's_order": {"agree": 9, "disagree": 1}}, "PBE0-D3(BJ) against ωB97M-V": {"on_each_member's_sign": {"agree": 5, "disagree": 0}, "on_each_pair's_order": {"agree": 10, "disagree": 0}, "mean_difference": -0.106, "mean_absolute_difference_as_percent_of_the_mean_size": 1.0, "mean_absolute_difference_in_changes_between_members_as_percent_of_their_mean_size": 1.4}, "r²SCAN-D4 against ωB97M-V": {"on_each_member's_sign": {"agree": 5, "disagree": 0}, "on_each_pair's_order": {"agree": 10, "disagree": 0}, "mean_difference": 0.106, "mean_absolute_difference_as_percent_of_the_mean_size": 1.0, "mean_absolute_difference_in_changes_between_members_as_percent_of_their_mean_size": 10.6}, "B2GP-PLYP-D3(BJ) against ωB97M-V": {"on_each_member's_sign": {"agree": 5, "disagree": 0}, "on_each_pair's_order": {"agree": 9, "disagree": 1}, "mean_difference": 0.224, "mean_absolute_difference_as_percent_of_the_mean_size": 2.5, "mean_absolute_difference_in_changes_between_members_as_percent_of_their_mean_size": 41.0}, "CCSD(T) against ωB97M-V": {"on_each_member's_sign": {"agree": 3, "disagree": 0}, "on_each_pair's_order": {"agree": 3, "disagree": 0}, "mean_difference": 0.103, "mean_absolute_difference_as_percent_of_the_mean_size": 1.0, "mean_absolute_difference_in_changes_between_members_as_percent_of_their_mean_size": 5.9}}}, {"quantity": "the threshold at 0 K of dissociative attachment, with the electron on what remains, in eV", "methods_and_checks": ["A threshold is the least energy that an electron has to bring for the parts at rest, with no barrier or resonance calculated, and a negative one means that the step gives out energy. Single points in PySCF, in a triple-zeta basis with diffuse functions (quadruple zeta for CCSD(T)), on ωB97X-D3(BJ) structures, with a shared spin–orbit shift and, unless the value is vertical, zero-point energy. A member may never have been made. Each ion has the lowest form that any start reached. Other isomers weren't searched for, and may lie lower. Thresholds of attachment aren't checked against measurements."], "members": [{"member": "e⁻ + Ni(MeCp)2 → Ni(MeCp)⁻ + MeCp (X = MeCp, methylcyclopentadienyl)", "note": "The singlet of Ni(MeCp)⁻ lies too close to its triplet to be sure of its spin.", "ωB97M-V": 2.8, "PBE0-D3(BJ)": 2.74, "r²SCAN-D4": 2.89, "B2GP-PLYP-D3(BJ)": 2.35}, {"member": "e⁻ + Ni(MeCp)(allyl) → Ni(MeCp)⁻ + allyl (X = allyl, allyl)", "note": "The singlet of Ni(MeCp)⁻ lies too close to its triplet to be sure of its spin.", "ωB97M-V": 2.29, "PBE0-D3(BJ)": 2.22, "r²SCAN-D4": 2.67, "B2GP-PLYP-D3(BJ)": 2.76}, {"member": "e⁻ + Ni(MeCp)H → Ni(MeCp)⁻ + H (X = H)", "note": "The singlet of Ni(MeCp)⁻ lies too close to its triplet to be sure of its spin.", "ωB97M-V": 2.21, "PBE0-D3(BJ)": 2.12, "r²SCAN-D4": 2.3, "B2GP-PLYP-D3(BJ)": 1.54, "CCSD(T)": 2.09}, {"member": "e⁻ + Ni(MeCp)F → Ni(MeCp)⁻ + F (X = F)", "note": "The singlet of Ni(MeCp)⁻ lies too close to its triplet to be sure of its spin.", "ωB97M-V": 4.57, "PBE0-D3(BJ)": 4.48, "r²SCAN-D4": 4.7, "B2GP-PLYP-D3(BJ)": 3.98, "CCSD(T)": 4.55}, {"member": "e⁻ + Ni(MeCp)(OH) → Ni(MeCp)⁻ + OH (X = OH, hydroxo)", "note": "The singlet of Ni(MeCp)⁻ lies too close to its triplet to be sure of its spin.", "ωB97M-V": 3.41, "PBE0-D3(BJ)": 3.35, "r²SCAN-D4": 3.51, "B2GP-PLYP-D3(BJ)": 2.87, "CCSD(T)": 3.43}], "agreement": {"margin": 0.05, "all methods": {"on_each_member's_sign": {"agree": 5, "disagree": 0}, "on_each_pair's_order": {"agree": 9, "disagree": 1}}, "PBE0-D3(BJ) against ωB97M-V": {"on_each_member's_sign": {"agree": 5, "disagree": 0}, "on_each_pair's_order": {"agree": 10, "disagree": 0}, "mean_difference": -0.074, "mean_absolute_difference_as_percent_of_the_mean_size": 2.4, "mean_absolute_difference_in_changes_between_members_as_percent_of_their_mean_size": 1.5}, "r²SCAN-D4 against ωB97M-V": {"on_each_member's_sign": {"agree": 5, "disagree": 0}, "on_each_pair's_order": {"agree": 10, "disagree": 0}, "mean_difference": 0.158, "mean_absolute_difference_as_percent_of_the_mean_size": 5.2, "mean_absolute_difference_in_changes_between_members_as_percent_of_their_mean_size": 10.6}, "B2GP-PLYP-D3(BJ) against ωB97M-V": {"on_each_member's_sign": {"agree": 5, "disagree": 0}, "on_each_pair's_order": {"agree": 9, "disagree": 1}, "mean_difference": -0.356, "mean_absolute_difference_as_percent_of_the_mean_size": 17.8, "mean_absolute_difference_in_changes_between_members_as_percent_of_their_mean_size": 41.4}, "CCSD(T) against ωB97M-V": {"on_each_member's_sign": {"agree": 3, "disagree": 0}, "on_each_pair's_order": {"agree": 3, "disagree": 0}, "mean_difference": -0.04, "mean_absolute_difference_as_percent_of_the_mean_size": 1.6, "mean_absolute_difference_in_changes_between_members_as_percent_of_their_mean_size": 5.9}}}]}